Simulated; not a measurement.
{"step": "cyclo[C(CH3)(SiI3)CHCHCHCH]* → (MeCp)* + SiI3*", "abbreviations": {"MeCp": "methylcyclopentadienyl, C6H7"}, "face": "ZrSi₂(021)", "about": "Part of a network of reactions for the thermal atomic layer deposition of ZrSi2 on itself. The slab was cut from the crystal at rev-vdW-DF2's lattice (a = 3.698, b = 14.789, c = 3.674 Å), and is 8.9 Å thick, with its lowest 56% of atoms held and Si outermost. In rev-vdW-DF2 it had the lowest surface energy, by only 2.8%, of 36 endings of 9 low-index faces that aren't polar, each in its smallest cell, at chemical potentials midway between those of the film's equilibria with its two neighbouring solids. In rev-vdW-DF2's tests of this slab with Cl, CO and an adatom, a finer k-mesh than the energies' moved an energy of adsorption by up to 0.02 eV (1.3%), a wider cell (where the site was the same) by 0.03 eV (2.3%), and more held layers by 0.10 eV (7.1%), where the percentages are of those energies' mean size. By rev-vdW-DF2's static energies this ending would take up more Si even at the film's Si-poor limit, so a lone fragment here binds to a face that would probably be partly covered.", "method": "Plane-wave PAW DFT in our DFT code. rev-vdW-DF2 made the structures and vibrations, from starts that learned potentials proposed, and r²SCAN+rVV10, optB88-vdW and RPBE are single points on those structures. optB88-vdW is close kin to rev-vdW-DF2, so their agreement shows little, and RPBE has no dispersion, so it binds large fragments too weakly. A star marks what is adsorbed. Each fragment is alone in its cell on a clean face, where a film that grows is crowded and rough. Energies are electronic, with no zero-point energy unless they say so. The slab is Zr30Si60, with its lowest 50 atoms held, in a cell of 1.53 nm² by 27.5 Å, with a dipole correction. Its k-mesh is 2×2 shifted for structures and 2×2 shifted for energies, which are extrapolated from a Gaussian smearing of 0.2 eV. Each energy had a search for lower electronic states. rev-vdW-DF2's also tested for a magnet, and the other methods have spin only where it found one. Wavenumbers are with the slab held still, so by the reduced mass the stretch of a bond to one of its atoms is too low, by up to about half where that atom is much the lighter. Reactants and products are each at their lowest found, and apart, from runs that aren't among those timed here. For a metal complex that any cycle doses, a whole silane, H2, O2, O3 and N2O, that is only among the forms in which it lands from the gas. Free molecules and solids were relaxed in rev-vdW-DF2 too, in cells and meshes of their own, and each method has one cutoff for them and the slab. Atoms count as bonded within 1.22 times the sum of their covalent radii plus 0.1 Å, and hollows of different stacking aren't told apart.", "search": "The learned potential PET-MAD began 18 scans and 40 guesses with the bonds half made, and refined the lowest, which it also tried at 24 other places. Another learned potential climbed from 32 copies of the lowest tops. DFT tried 3 of the lowest paths, and a lower one may exist. Moves between sites and conformers are taken to be faster than the step. One calculator jumped between all these structures, which is the likely cause of any warning on its trajectory's energy.", "known_errors": ["Against 15 barriers of small molecules on Ru, Rh, Ir and NiAl, derived from measurements (three are those of functionals that match molecular beams, one of them RPBE), the mean absolute error was 0.41 eV (46% of the mean size) in rev-vdW-DF2, 0.50 (55%) in r²SCAN+rVV10, 0.35 (39%) in optB88-vdW and 0.16 (18%) in RPBE. On average rev-vdW-DF2 put the 7 from the gas 0.56 eV (77%) too low, the 5 splittings on the surface 0.29 eV (31%) too low and the 3 recombinations 0.28 eV (22%) too high. In rev-vdW-DF2, 29 differences between them of over 0.2 eV (0.87 on average) were 58% off, and 86% had the right sign. So rev-vdW-DF2 missed our pass mark (0.2 eV and 25%, with differences under 50% off and 85% right in sign). RPBE met it. Trends between faces are barely tested. No measured case had a halogen, a precursor or a large ligand, or was on Mo or a silicide.", "A random 162 steps were searched again on PET-MAD alone, about three times as hard and from another seed. In rev-vdW-DF2 its top was over 0.1 eV lower (about 14% of a typical barrier) in 24, and that much higher in 11. Only 10 of the lower ones were converged saddles that lead to the products, and those were at most 0.5 eV lower.", "As a test of the program alone, VASP made r²SCAN+rVV10 single points on the same structures for 1099 steps of smaller fragments without spin. Its barriers differed from our DFT code's by a mean 0.004 eV (0.6% of their mean size), and by at most 0.03."], "outcome": "The top is a saddle that was converged on DFT's forces, with a negative curvature along its mode. DFT relaxations from its two sides gave the structures before and after it. Those could stop at 0.05 eV/Å, so either may be a shelf and no true minimum.", "top_above_the_reactants_eV": {"r²SCAN+rVV10": 1.27, "optB88-vdW": 0.95, "RPBE": 0.95}, "top_above_the_free_molecule_eV": {"r²SCAN+rVV10": -0.13, "optB88-vdW": -0.36, "RPBE": 1.47, "signs": "differ, but only by RPBE's"}, "reaction_energy_eV": {"rev-vdW-DF2": -1.31, "r²SCAN+rVV10": -1.27, "optB88-vdW": -1.26, "RPBE": -1.07, "range": "0.24 eV, 20% of their mean size (0.05 eV without RPBE)", "signs": "agree"}, "rates": {"about": "By transition-state theory, at kT/h over the highest in free energy of the top and the two sides, with no tunnelling, diffusion or count of equivalent paths. Where two fragments meet, a constant is per site, and is to be multiplied by both coverages. The adsorbate's atoms vibrate harmonically on a rigid slab, with imaginary modes and those under 50 cm⁻¹ raised to that, which understates the entropy of what is loosely bound.", "°C": [200, 300, 400], "forward": {"rev-vdW-DF2_zero_point_change_to_the_top_eV": -0.07, "rev-vdW-DF2_prefactor_over_the_top_at_300_°C_per_s": "6.5e+13", "log10_rate_constant_per_s": {"rev-vdW-DF2": [4.0, 5.8, 7.0], "r²SCAN+rVV10": [0.9, 3.2, 4.9], "optB88-vdW": [4.3, 6.1, 7.3], "RPBE": [4.3, 6.1, 7.3], "range": [3.4, 2.9, 2.4], "range_without_RPBE": [3.4, 2.9, 2.4]}}, "backward": {"rev-vdW-DF2_zero_point_change_to_the_top_eV": -0.05, "rev-vdW-DF2_prefactor_over_the_top_at_300_°C_per_s": "1.6e+12", "log10_rate_constant_per_s": {"rev-vdW-DF2": [-11.7, -7.5, -4.6], "r²SCAN+rVV10": [-14.3, -9.6, -6.4], "optB88-vdW": [-10.7, -6.7, -3.9], "RPBE": [-8.7, -5.0, -2.5], "range": [5.6, 4.6, 3.9], "range_without_RPBE": [3.6, 2.9, 2.5]}}, "from_the_gas": {"about": "Of an ideal gas that is trapped at every collision, and then either leaves or takes this step, on 15 sites a nm².", "collisions_per_site_and_s_at_10_Pa": [3700.0, 3300.0, 3100.0], "log10_chance_per_collision": {"rev-vdW-DF2": [-2.8, -3.2, -3.5], "r²SCAN+rVV10": [-4.4, -4.5, -4.6], "optB88-vdW": [-1.9, -2.5, -2.9], "RPBE": [-21.4, -18.6, -16.6], "range": [19.5, 16.1, 13.7], "range_without_RPBE": [2.5, 2.0, 1.7]}}}, "in_rev-vdW-DF2": {"apart": {"cyclo[C(CH3)(SiI3)CHCHCHCH]*": "C to 1 Si (×2)", "(MeCp)*": "C to 1 Zr; C to 1 Si", "SiI3*": "Si to 1 Si; I to 1 Zr (×2)"}, "along_the_path": {"before": {"eV_against_the_top_on_the_structures_mesh": -0.97, "parting_C5–Si6_Å": 1.92, "bonded": "H to 1 Zr; C to 1 Si (×2)"}, "top": {"eV_against_the_top_on_the_structures_mesh": 0.0, "parting_C5–Si6_Å": 2.87, "bonded": "I to 1 Zr; C to 1 Si (×2)"}, "after": {"eV_against_the_top_on_the_structures_mesh": -1.35, "parting_C5–Si6_Å": 6.29, "bonded": "I to 1 Zr (×2); C to 1 Zr; C to 1 Si"}}, "at_the_top": {"bonds_to_the_slab_Å": {"I8–Zr(s)": [3.26], "C14–Si(s)": [2.05], "C16–Si(s)": [2.04]}, "own_bonds_Å": {"C1–C5": 1.48, "Si6–I7": 2.52, "Si6–I8": 2.79, "Si6–I9": 2.57, "C5–C10": 1.42, "C10–C12": 1.38, "C12–C14": 1.46, "C5–C16": 1.48, "C14–C16": 1.54}, "bader_charge_e": -1.18, "bader_charges_e": {"C1": 0.0, "C5": -0.03, "Si6": 0.83, "I7": -0.43, "I8": -0.39, "I9": -0.42, "C10": -0.02, "C12": -0.04, "C14": -0.48, "C16": -0.5}, "work_function_eV": {"clean": 4.93, "with_it": 4.96}, "d_band_centre_of_the_bonded_atoms_when_clean_eV": 1.28, "largest_move_of_a_slab_atom_Å": 0.2, "wavenumbers_cm-1": "71i 13 19 24 31 43 48 69 73 76 88 131 146 166 193 248 251 287 315 323 371 552 605 624 772 787 839 864 911 919 948 959 988 1022 1082 1140 1202 1250 1261 1330 1373 1407 1422 1461 2698 2860 2918 2973 3032 3092 3113", "structure_Å": "C1 0.00 0.00 2.28; H2 0.52 0.61 1.50; H3 0.46 0.31 3.23; H4 0.25 -1.05 2.07; C5 -1.45 0.30 2.24; Si6 -1.99 -1.91 3.99; I7 -1.35 -3.21 6.05; I8 -1.06 -3.70 2.06; I9 -4.52 -2.27 3.74; C10 -1.99 1.52 2.74; H11 -1.46 2.19 3.41; C12 -3.26 1.72 2.23; H13 -3.91 2.56 2.47; C14 -3.64 0.64 1.31; H15 -4.56 0.12 1.62; C16 -2.42 -0.30 1.30; H17 -2.73 -1.32 1.58; Zr(s) -1.53 -3.74 -1.17; Si(s) -4.25 1.35 -0.50; Si(s) -1.68 -0.91 -0.51"}}, "notes": ["cyclo[C(CH3)(SiI3)CHCHCHCH]* is taken as it lands from the gas, with no full bond from its Si to the slab. A form with one may be much lower, and may be the one in which it lands on another face.", "Whatever has over nine atoms other than H is in a wider cell than the rest. Each energy is taken against its own cell's clean slab.", "In RPBE the reactant lies above the free molecule at this structure, so that method's rates here mean little."], "run_times": ["a search for a fragment's poses with the learned potential PET-MAD (107 atoms): 867 s on 16 vCPUs (Intel Xeon).", "a search for a step's saddles with the learned potential PET-MAD (107 atoms): 2,301 s on 16 vCPUs (Intel Xeon).", "rev-vdW-DF2 search for a saddle and its ends in our DFT code, with the learned potential PET-MAD choosing the steps, 2 runs (107 atoms): 326 to 3,794 s each on 16 vCPUs (AMD EPYC, Intel Xeon).", "rev-vdW-DF2 relaxation of a slab in our DFT code (90 atoms): 52 s on 16 vCPUs (AMD EPYC).", "rev-vdW-DF2 single point on a slab in our DFT code, with a search for lower electronic states, 3 runs (90 to 107 atoms): 38 to 475 s each on 16 vCPUs (AMD EPYC, Intel Xeon).", "r²SCAN+rVV10 single point on a slab in our DFT code, with a search for lower electronic states, 2 runs (90 to 107 atoms): 129 to 356 s each on 16 vCPUs (AMD EPYC, Intel Xeon).", "optB88-vdW single point on a slab in our DFT code, with a search for lower electronic states, 2 runs (90 to 107 atoms): 42 to 72 s each on 16 vCPUs (Intel Xeon).", "RPBE single point on a slab in our DFT code, with a search for lower electronic states, 2 runs (90 to 107 atoms): 39 to 55 s each on 16 vCPUs (AMD EPYC, Intel Xeon).", "searches for saddles and their ends with a learned potential, and not DFT (107 atoms): 33 s on one shared H100.", "rev-vdW-DF2 force constants of an adsorbate by finite differences in our DFT code, 3 runs (107 atoms): 493 to 712 s each on 16 vCPUs (AMD EPYC)."]}